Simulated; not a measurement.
{"formula": "Cd2SnGeAs4", "space_group": "I-4", "property": "Bader charges", "method": {"name": "r²SCAN+rVV10, with Bader's analysis of the density", "program": "our DFT code", "known_error": "In our tests on over 100 crystals, our DFT code's and VASP's mean charges of an element differed by 0.01 e in the median, and by about 0.3 e at most, in perchlorates, where our DFT code's match a calculation with all the electrons."}, "notes": ["A Bader charge is not an oxidation state: in a salt it's usually smaller, and in an alloy it also counts how the atoms share the space.", "Our own script averages the atoms' charges, and gives any maximum of the density on a bond between two like atoms of a non-metal or metalloid to those atoms.", "The values leave out spin–orbit coupling."], "caution": "The crystal's structure or ground state is in some doubt; see the notes after the results.", "structure": {"cell": {"a": 6.034, "c": 11.614}, "sites": [["Cd", "2a", 0, 0, 0], ["Cd", "2c", 0, 0.5, 0.25], ["Sn", "2b", 0, 0, 0.5], ["Ge", "2d", 0, 0.5, 0.75], ["As", "8g", 0.2337, 0.264, 0.6306]], "relaxed_in": "r²SCAN+rVV10", "starting_structure": "a calculated one from the Materials Project"}, "values": {"mean_charges_e": {"Cd": 0.55, "Sn": 0.83, "Ge": 0.56, "As": -0.62}, "mean_basin_volumes_Å3": {"Cd": 23.2, "Sn": 25.0, "Ge": 19.5, "As": 30.1}}, "ground_state": {"method": "r²SCAN+rVV10", "program": "our DFT code", "energy_above_hull_meV_per_atom": 3, "magnetic_order": "none"}, "notes_on_the_results": {"notes": ["The remaining notes are on the crystal's structure and ground state.", "In r²SCAN+rVV10, a gap as narrow as this crystal's is often half the real one, or less."]}, "run_times": {"this_property": ["Our DFT code, r²SCAN+rVV10 single point with Bader charges (8 atoms, 432 k-points): 18 s on 16 vCPUs (AMD EPYC)."]}}